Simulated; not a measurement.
{"formula": "Nb4MoIr5", "space_group": "P4/mmm", "property": "optical response and colour of a metal", "method": {"name": "r²SCAN", "program": "dft", "known_error": "In our tests on 21 metals, its reflectance near 633 nm missed the measured one by 4 percentage points in the median, but by 19 to 28 in copper, TiN and AuAl₂, and in an earlier test by 38 in VN."}, "notes": ["The spectrum is that of independent particles, without local fields or spin–orbit coupling. The free electrons' damping isn't calculated, but taken as 0.1 eV. The transitions between bands are smeared by 0.1 eV, and their lifetimes, which would smooth peaks and dips, are left out.", "A reflectance is a flat surface's at normal incidence, and the colour is that of its mirror reflection in daylight. They and ε are means over polarisations. The film is free-standing and has that mean ε, and the sunlight is AM1.5G. The sphere is far smaller than the wavelength, and a value for a range is a mean over photon energy.", "The lowest plasmon is taken as the first energy at which ε₁ rises through zero with an ε₂ under 2, or under 5 if that zero is sharp. The strongest peak of energy loss can lie far higher. Over 8 eV ε₁ often grazes zero, so the plasmon can be many eV wide, and another zero could have counted. Its energy hasn't been tested against measurement."], "structure": {"cell": {"a": 2.835, "c": 19.425}, "sites": [["Nb", "2g", 0, 0, 0.1991], ["Nb", "2g", 0, 0, 0.3995], ["Mo", "1a", 0, 0, 0], ["Ir", "1d", 0.5, 0.5, 0.5], ["Ir", "2h", 0.5, 0.5, 0.0958], ["Ir", "2h", 0.5, 0.5, 0.2993]], "relaxed_in": "r²SCAN", "starting_structure": "a calculated one from the Alexandria database"}, "values": {"unscreened_plasma_energy_of_free_electrons_eV": 7.43, "least_unscreened_plasma_energy_over_polarisations_eV": 6.68, "polarisation_of_plasmon_and_onset": "across c", "lowest_plasmon_eV": 13.4, "interband_onset_eV": null, "reflectance_percent": {"450 nm": 60, "550 nm": 59, "633 nm": 54, "650 nm": 53}, "permittivity_at_633_nm": {"ε1": 12, "ε2": 27}, "interband_ε2": {"0.5 eV": 38, "0.75 eV": 26, "1 eV": 18, "1.25 eV": 13, "1.5 eV": 16, "2 eV": 27, "3 eV": 28, "5 eV": 14}, "colour_CIELAB": {"L*": 81, "a*": -3, "b*": -2, "C*": 4}, "sunlight_absorbed_by_an_opaque_piece_percent": 36, "daylight_through_a_10_nm_film_percent": 13, "width_of_hyperbolic_range_eV": 0.0, "absorption_of_a_small_sphere_in_water_um2_per_um3": {"400 to 700 nm": 8.2, "700 to 1350 nm": 5.7}, "mean_interband_ε2_from_800_to_2500_nm": 20}, "ground_state": {"method": "r²SCAN", "program": "dft", "energy_above_hull_meV_per_atom": 24, "magnetic_order": "none"}, "notes_on_the_results": {"notes": ["The free electrons' plasma energy is 7.43 eV (7.8 across c and 6.7 along c). The plasmon is given for light polarised across c, where the crystal conducts best. That polarisation's ε₁ first rises through zero at 1.51 eV, but with an ε₂ of 18 that is too damped to count as a plasmon. The lowest zero that is sharp, or has little loss, is the plasmon at 13.40 eV.", "Up to 8 eV, the mean ε₂ of the transitions between bands has a local peak of 34 at 2.3 eV. For light polarised across c, the ε₂ of the transitions between bands is already over 1 at 0.3 eV, the lowest energy that is looked at, so no onset is given. A clear window, in which it stays under 1 just above the plasmon, is looked for only where the plasmon lies under 5 eV.", "At 633 nm, depending on the polarisation, it reflects 56% across c and 49% along c, a contrast of 6 points by the unrounded values.", "Between 0.5 and 5 eV, a small sphere of it in water absorbs with its most prominent peak at 1.43 eV, where its cross-section for each volume is 9.0 μm² per μm³ and ε is −4.5 + 17i for the polarisation that absorbs most. By 5 eV that cross-section has risen further, to 39. The sphere's plasmon needs ε₁ near −3.5 and a small ε₂.", "From 3.62 eV to 4.30 eV, ε₁ is negative for one polarisation and positive for another, and that is the widest of several such stretches. But to count as hyperbolic it has to be larger in size than ε₂ in both, and no such range is 0.05 eV wide. Within that stretch it comes nearest at 4.08 eV, where ε is −6.1 + 17i across c and 0.98 + 19i along c."]}, "run_times": {"this_property": ["r²SCAN single point with independent-particle optics (10 atoms, 484 k-points, 242-point k-mesh for the optics, 178 bands, k·p interpolation between the k-points): 2.7 min on 4 vCPUs (AMD EPYC)."]}}